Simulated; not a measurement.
{"formula": "V3Cr2Ru", "space_group": "P4/mmm", "property": "plasma frequency and Fermi velocity", "method": {"name": "r²SCAN", "program": "The DFT code and BoltzTraP2 26.3.1", "known_error": "In our tests on 28 metals, its plasma frequencies missed the measured ones by 13% in the median and were mostly too high, most of all in the magnets Fe and FeSn, at 1.7 and 2.6 times the measured."}, "notes": ["BoltzTraP2 interpolated the bands from 612 irreducible k-points. The sums over the Fermi surface are at 300 K, without spin–orbit coupling. The plasma frequency is Drude's, unscreened. All electrons are taken to have one mean free path λ, which isn't calculated. Correlations that make electrons heavier are left out.", "These are the figures of the magnetic order that is given, and can change much with that order.", "The remaining notes are on the crystal's structure and ground state.", "r²SCAN puts the magnetic metals Cr, Fe and Co too low in energy beside many of their compounds, so one that has been made can seem unstable, most of all where that element is among its competing phases.", "r²SCAN can give a metal moments that are too large, or that the real one lacks, and can choose the wrong order."], "structure": {"cell": {"a": 2.947, "c": 8.87}, "sites": [["V", "1a", 0, 0, 0], ["V", "2g", 0, 0, 0.3269], ["Cr", "2h", 0.5, 0.5, 0.1657], ["Ru", "1d", 0.5, 0.5, 0.5]], "relaxed_in": "r²SCAN", "starting_structure": "a calculated one from the Open Quantum Materials Database"}, "values": {"plasma_frequency_eV": 4.76, "rms_fermi_velocity_1e5_m_per_s": 5.12, "resistivity_times_mean_free_path_1e-16_ohm_m2": 12.7, "lowest_plasma_frequency_eV": 4.26, "highest_plasma_frequency_eV": 5.0, "resistivity_times_mean_free_path_along_best_axis_1e-16_ohm_m2": 11.7, "resistivity_times_mean_free_path_along_worst_axis_1e-16_ohm_m2": 15.4, "spin_polarisation_of_current_percent": -22}, "ground_state": {"method": "r²SCAN", "program": "dft", "energy_above_hull_meV_per_atom": 41, "magnetic_order": "ferrimagnetic"}, "notes_on_the_results": {"notes": ["The plasma frequency is 5.00 eV in the ab plane and 4.26 along c, with a root mean square of 4.76.", "The resistivity times λ is 11.7 × 10⁻¹⁶ Ω m² in the ab plane and 15.4 along c, with a harmonic mean of 12.7.", "The mean plasma frequency is 2.97 eV for the majority spin and 3.72 eV for the minority spin, which add in squares. In these sums the two spins have 0.11 and 0.32 states per eV and atom, with root-mean-square velocities of 6.36 and 4.63 × 10⁵ m/s. With one relaxation time, the current's spin polarisation is 22%, in favour of the minority spin."]}, "run_times": {"this_property": ["r²SCAN single point with band energies (6 atoms, 1,152 k-points, bands at 105 k-points, spin-polarised): 25 s on 4 vCPUs (AMD EPYC).", "r²SCAN single point with band energies, 4 runs (6 atoms, 1,152 k-points, spin-polarised): from 13 s (bands at 243 k-points) to 18 s (bands at 612 k-points) on 16 vCPUs (AMD EPYC), summing to 60 s.", "BoltzTraP2, band interpolation and Boltzmann transport, 3 runs (6 atoms, 14 bands): from 12 s (105 irreducible k-points) to 16 s (612 irreducible k-points) on 4 vCPUs (AMD EPYC), summing to 41 s.", "Together these used 20 vCPU-minutes."]}}